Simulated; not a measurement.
{"material": "amorphous La₉₃Ti₇ oxide", "family": "amorphous high-κ oxides", "design": {"base": "La", "second": "Ti", "second_percent": 7, "third": null, "third_percent": 0, "fourth": null, "fourth_percent": 0, "nitrogen": 0}, "nominal_atomic_percent": {"La": 36.69, "O": 60.55, "Ti": 2.76}, "method": "One cell of this glass, which learned potentials quenched from the melt and DFT then relaxed. One cell's values scatter about the glass's. Springs kept the hot anions from pairing. So fast a quench leaves more disorder than a real glass has, and the composition may really crystallise or unmix. VASP then calculated the cells in r²SCAN+rVV10 at one k-point, without spin. A cell counts as relaxed if no force is over 0.15 eV/Å. A learned potential proposes how the ions follow a strain or a field, and directions in which it slides are pinned. That can leave one cell's modulus a fifth too high. The moduli are Voigt's averages, an upper bound. Neighbours are counted within 1.32 times the cation's usual distance to its three nearest anions, and their means are over the cations. The mean bond length averages each kind of bond's median. The formation energy is from the elements' crystals and molecules, whose runs had their own cutoff and k-meshes, with no correction. The electrons' responses are plain r²SCAN's. The spectrum is of independent electrons on a finer mesh, with the empty bands raised by HSE06's shift. Tauc's line is fitted where α is 30,000 to 200,000 per cm, and no gap is given where it ends well below the cells' lowest transitions. The index is at 633 nm, from ε∞ in a finite field, with that spectrum's dispersion.", "check_against_measurements": {"summary": "Against measurements on dense films and bulk glasses of oxides and oxynitrides, this method's mean error, and its root-mean-square error in a change, were: density 1% low and 5% (45 cases); Young's modulus 18% low and 21% (29 cases); index 1% high and 3% (34 cases); dielectric constant κ 3% low and 37% (76 cases); Tauc gap 13% low and 23% (31 cases, and 1 with no value). Over amorphous materials of all sorts, they were 1% high and 2% for 50 bond lengths, and 1% high and 13% for 53 coordination numbers. No formation energy or thermal conductivity was compared.", "properties": {"density": {"bar": "met", "least_change_taken_as_resolved": "12%"}, "Young's modulus": {"bar": "missed, with an error in a change of 21% (23% among films), against a bar of 11% and 64% for predicting no change", "least_change_taken_as_resolved": "26%"}, "refractive index": {"bar": "missed, with an error in a change of 4.1% among films, against a bar of 3.5% and 19% for predicting no change", "least_change_taken_as_resolved": "7%"}, "dielectric constant κ": {"bar": "missed, with an error in a change of 37% (45% among films), against a bar of 15% and 90% for predicting no change", "least_change_taken_as_resolved": "57%"}, "Tauc gap": {"bar": "missed, with an error in a change of 23%, against a bar of 9% and 39% for predicting no change", "least_change_taken_as_resolved": "26%"}, "mean bond length": {"bar": "missed, with an error in a change of 2.7% among films, against a bar of 2% and 22% for predicting no change", "least_change_taken_as_resolved": "4%"}, "mean coordination number": {"bar": "missed, with an error in a change of 13% (15% among films), against a bar of 10% and 69% for predicting no change", "least_change_taken_as_resolved": "17%"}}}, "known_limit": "In the comparison with measurements, five of nine films with much La or Zr had a calculated κ of 1.6 to 1.8 times the measured one, though two of LaLuO₃ had a third too little. So a rise in κ that comes from adding either may not be real.", "atoms_in_the_cell": {"La": 36, "O": 60, "Ti": 3}, "density_g_per_cm3": 5.989, "youngs_modulus_gpa": 68.368, "mean_coordination": 6.205, "mean_bond_length_angstrom": 2.402, "formation_energy_ev_per_atom": -3.64, "static_dielectric_constant": 25.716, "refractive_index": 2.078, "tauc_gap_ev": 4.657, "bulk_modulus_gpa": 63.687, "shear_modulus_gpa": 25.876, "electronic_dielectric_constant": 4.168, "hse06_gap_between_levels_at_gamma_ev": 4.684, "failures": [], "structure_from_the_learned_potential": {"cubic_cell_side_angstrom": 11.899, "positions_angstrom": {"La": [[0.113, 1.76, 6.534], [10.537, 8.031, 11.264], [7.677, 4.026, 4.251], [3.243, 9.058, 1.499], [8.642, 1.272, 6.495], [11.797, 6.851, 8.565], [10.592, 4.687, 1.781], [4.796, 6.201, 10.036], [0.097, 4.945, 5.496], [3.048, 0.175, 8.05], [5.489, 8.994, 4.377], [7.1, 7.006, 1.757], [6.056, 10.81, 7.006], [2.08, 2.411, 2.908], [5.388, 0.01, 11.329], [10.882, 2.59, 9.932], [2.36, 2.024, 11.32], [2.704, 8.222, 6.855], [8.218, 1.934, 1.057], [8.716, 10.791, 9.183], [8.437, 10.213, 0.956], [5.862, 6.084, 6.638], [3.392, 5.923, 3.633], [0.1, 11.1, 0.539], [5.09, 3.685, 0.86], [8.209, 5.018, 10.768], [9.096, 4.646, 7.495], [5.421, 0.558, 3.152], [4.164, 2.941, 5.878], [2.09, 10.994, 4.566], [11.853, 8.26, 3.185], [0.028, 10.71, 8.858], [2.16, 4.311, 8.627], [1.857, 5.828, 0.099], [9.056, 8.105, 6.447], [6.16, 2.623, 8.802]], "O": [[4.072, 1.313, 9.874], [6.532, 2.442, 11.311], [0.923, 3.694, 10.767], [3.465, 1.258, 4.287], [6.856, 5.424, 8.88], [8.646, 3.157, 9.169], [6.709, 11.325, 4.841], [1.063, 11.611, 6.823], [5.372, 4.717, 4.589], [6.163, 5.669, 0.06], [4.148, 10.456, 3.175], [4.214, 7.258, 5.405], [7.105, 3.075, 6.498], [2.966, 4.34, 1.784], [9.973, 3.162, 5.825], [9.673, 3.434, 11.829], [10.414, 0.733, 8.105], [9.922, 0.17, 1.585], [0.942, 9.069, 10.877], [8.365, 5.162, 2.208], [2.008, 7.252, 2.204], [4.121, 8.157, 8.946], [10.208, 10.658, 10.864], [3.713, 4.242, 10.845], [0.796, 0.605, 10.299], [9.864, 9.195, 4.583], [1.36, 8.851, 5.022], [2.261, 2.279, 7.304], [8.545, 10.591, 6.47], [9.795, 2.646, 2.901], [11.682, 3.802, 8.026], [7.961, 5.908, 5.716], [11.421, 5.923, 3.572], [3.544, 10.288, 11.134], [0.307, 1.154, 4.213], [3.462, 7.584, 11.531], [11.494, 6.307, 0.478], [8.345, 7.86, 0.109], [2.19, 3.997, 4.645], [9.466, 0.201, 4.259], [3.914, 10.277, 6.186], [0.281, 1.549, 1.599], [1.911, 6.43, 9.685], [3.919, 1.485, 1.193], [10.693, 9.249, 1.34], [4.956, 7.578, 2.587], [6.677, 8.47, 6.482], [6.796, 0.014, 1.314], [7.181, 10.573, 10.775], [1.313, 10.255, 2.377], [4.915, 1.076, 7.104], [6.595, 2.632, 2.612], [10.361, 8.888, 8.501], [2.092, 9.75, 8.608], [10.602, 6.384, 6.684], [1.506, 6.05, 6.953], [4.414, 4.428, 7.78], [7.276, 0.533, 8.347], [7.632, 9.44, 3.133], [9.929, 5.983, 9.603]], "Ti": [[10.785, 1.165, 2.946], [2.812, 8.879, 10.197], [8.597, 10.536, 4.526]]}}, "structure_relaxed_by_dft": {"cubic_cell_side_angstrom": 11.917, "positions_angstrom": {"La": [[0.163, 1.836, 6.484], [10.907, 8.229, 11.464], [7.95, 3.887, 4.132], [3.116, 9.027, 1.411], [8.454, 1.699, 7.096], [11.68, 6.871, 8.519], [10.177, 5.209, 1.693], [4.737, 6.273, 9.82], [11.68, 5.151, 5.409], [2.785, 11.813, 8.408], [5.55, 8.957, 4.193], [6.772, 7.155, 1.28], [6.177, 10.644, 7.125], [2.233, 2.568, 2.935], [5.673, 11.048, 11.124], [11.008, 3.102, 9.795], [2.588, 2.007, 11.277], [2.588, 8.374, 6.882], [8.383, 1.948, 0.998], [7.943, 8.423, 9.741], [8.523, 10.198, 1.789], [5.769, 6.078, 6.353], [3.194, 5.978, 3.721], [0.121, 11.366, 0.597], [5.291, 3.831, 1.043], [8.153, 4.887, 10.805], [8.724, 5.038, 7.441], [5.442, 0.548, 2.797], [4.662, 2.683, 6.017], [2.255, 11.205, 4.586], [0.062, 8.561, 3.262], [11.269, 10.956, 8.881], [2.254, 4.39, 8.39], [1.908, 5.819, 0.056], [8.931, 7.875, 5.105], [5.685, 2.679, 9.334]], "O": [[4.326, 0.926, 10.027], [6.768, 2.811, 11.435], [1.188, 3.721, 10.52], [3.744, 1.343, 4.314], [7.043, 6.379, 8.842], [8.183, 3.189, 8.913], [7.303, 11.226, 4.0], [0.948, 11.701, 7.016], [4.921, 4.612, 4.63], [6.024, 5.653, 11.581], [4.19, 10.481, 3.104], [4.175, 7.404, 5.417], [6.989, 3.378, 6.185], [3.071, 4.496, 1.729], [9.83, 3.631, 5.93], [9.759, 3.477, 11.785], [10.55, 1.255, 8.224], [10.026, 0.288, 2.02], [1.262, 8.751, 11.588], [7.843, 4.988, 1.805], [1.815, 7.288, 2.285], [4.039, 8.329, 8.876], [10.448, 10.78, 11.013], [3.999, 3.867, 10.616], [1.074, 0.409, 10.245], [9.929, 9.932, 4.234], [1.421, 9.132, 5.037], [2.703, 2.143, 7.509], [8.54, 11.18, 6.602], [10.069, 3.046, 2.851], [0.138, 3.88, 7.713], [7.784, 5.912, 5.248], [10.616, 6.497, 3.687], [3.476, 10.172, 11.013], [0.555, 1.219, 4.209], [3.636, 7.477, 11.513], [11.622, 6.151, 0.297], [8.791, 7.057, 11.674], [1.644, 4.198, 4.428], [9.785, 1.026, 4.774], [3.836, 10.551, 6.467], [0.401, 1.686, 1.624], [1.986, 6.533, 9.627], [3.964, 1.737, 1.309], [10.658, 9.34, 1.483], [4.774, 7.535, 2.546], [6.872, 8.522, 6.183], [7.006, 11.897, 0.988], [6.944, 9.178, 11.917], [1.361, 10.425, 2.397], [6.034, 1.078, 7.421], [6.739, 2.48, 2.627], [10.2, 8.664, 9.122], [1.447, 9.377, 8.851], [10.287, 6.664, 6.681], [1.341, 6.318, 6.77], [4.629, 4.559, 7.823], [6.779, 10.372, 9.268], [7.608, 8.423, 3.091], [10.124, 5.345, 9.359]], "Ti": [[10.995, 1.482, 3.038], [2.642, 8.706, 10.215], [8.953, 11.326, 4.847]]}}, "run_times": ["melt and quench on the learned potential PET-MAD-S 1.6 (with VASP's single points, to correct its pressure), 6 runs (99 to 101 atoms): 8,314 to 14,111 s each on 4 vCPUs (AMD EPYC).", "r²SCAN+rVV10 relaxation in VASP, 6 runs (99 to 101 atoms): 585 to 9,013 s each on 16 vCPUs (AMD EPYC, Intel Xeon).", "r²SCAN response to a field in VASP, 4 runs (99 to 101 atoms): 2,275 to 4,674 s each on 16 vCPUs (AMD EPYC, Intel Xeon).", "r²SCAN+rVV10 force constants in VASP, 4 runs (99 to 101 atoms): 1,679 to 2,341 s each on 16 vCPUs (AMD EPYC).", "r²SCAN+rVV10 elastic constants in VASP, 6 runs (99 to 101 atoms): 2,365 to 4,185 s each on 16 vCPUs (AMD EPYC).", "HSE06 levels in VASP, 4 runs (99 to 101 atoms): 507 to 935 s each on 16 vCPUs (AMD EPYC).", "r²SCAN optical spectrum in VASP, 4 runs (99 to 101 atoms): 2,121 to 4,145 s each on 16 vCPUs (AMD EPYC, Intel Xeon)."]}